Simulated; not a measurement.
{"formula": "Cs2SiSe2S", "space_group": "C2/m", "property": "relaxed structure and formation energy", "method": {"name": "r²SCAN+rVV10", "program": "dft", "known_error": "On compounds with a large volume per atom in our tests, it missed measured formation enthalpies by 0.06 eV per atom and volumes by 1.7% on average. Its competing phases and elements may have used any of our builds. Put on one zero, their energies agreed within 0.13 meV per atom in nine of ten, but about one magnetic run in fifty ended in another state."}, "notes": ["A learned potential took the relaxation's first steps, and DFT finished it. No distortion of lower symmetry was looked for, except any that an order of spins or orbitals brings, so the crystal may be unstable against one.", "The hull is built from a list of measured and predicted phases of these elements, in the same method. Most of those were relaxed by a learned potential and then loosely by DFT, which in a few left the potential's cell as it was.", "A label such as Cs1 counts that element's sites, in the structure's order.", "The formation energy is relative to bcc Cs, diamond Si, trigonal Se and orthorhombic S₈.", "Our list of phases has no other structure of this formula, so none was compared.", "The gap in r²SCAN+rVV10 is typically 20 to 30% too narrow, by our tests."], "values": {"formation_energy_eV_per_atom": -1.249, "energy_above_hull_meV_per_atom": 0, "cohesive_energy_eV_per_atom": 3.72, "band_gap_eV": 3.0, "gap_is_direct": false, "least_direct_gap_eV": 3.07, "density_g_per_cm3": 3.8, "volume_Å3_per_atom": 35.22, "magnetic_order": "none", "dimensions_of_bonding": 3, "is_polar": false, "nearest_neighbours_Å": {"Si–S": 2.21, "Si–Se": 2.22, "Cs–Se": 3.52}, "neighbours": {"Cs1": "5 Se at 3.52 to 3.66 Å and 2 S at 3.66 Å", "Cs2": "5 Se at 3.61 to 3.71 Å and 2 S at 3.93 Å [2 more S at 4.59 Å]", "Si": "2 S at 2.21 Å and 2 Se at 2.22 Å [SiS₂Se₂ tetrahedron, angles 94 to 116°]", "Se1": "1 Si at 2.22 Å and 5 Cs at 3.52 to 3.68 Å", "Se2": "1 Si at 2.22 Å and 5 Cs at 3.61 to 3.71 Å", "S": "2 Si at 2.21 Å (86° apart) and 4 Cs (2 at 3.66 and 2 at 3.93 Å)"}, "shortest_distances_of_other_pairs_Å": {"Si–Si": 3.0}, "lowest_mixture_of_other_formulas": [{"formula": "Cs2SiSe3", "space_group": "C2/m", "share_of_atoms": 0.5, "formation_energy_eV_per_atom": -1.188, "structure_is_by_analogy": true}, {"formula": "Cs2SiSeS2", "space_group": "C2/m", "share_of_atoms": 0.5, "formation_energy_eV_per_atom": -1.303, "structure_is_from": "OQMD"}], "energy_above_that_mixture_meV_per_atom": -3}, "structure": {"cell": {"a": 14.061, "b": 7.294, "c": 10.165, "beta": 125.83}, "sites": [["Cs", "4i", 0.0785, 0, 0.35], ["Cs", "4i", 0.2911, 0, 0.1831], ["Si", "4i", 0.3915, 0, 0.8285], ["Se", "4i", 0.214, 0, 0.7749], ["Se", "4i", 0.3958, 0, 0.614], ["S", "4g", 0, 0.2781, 0]], "relaxed_in": "r²SCAN+rVV10", "before_relaxation": {"source": "a calculated one, made by putting other elements into a structure from the Materials Project or the Crystallography Open Database and relaxing it with the learned potential PET-OMat", "space_group": "C2/m", "cell": {"a": 14.565, "b": 7.449, "c": 10.481, "beta": 126.45}, "sites": [["Cs", "4i", 0.0809, 0, 0.357], ["Cs", "4i", 0.3012, 0, 0.1878], ["Si", "4i", 0.3924, 0, 0.8332], ["Se", "4i", 0.2184, 0, 0.7803], ["Se", "4i", 0.3931, 0, 0.6199], ["S", "4g", 0, 0.2817, 0]]}}, "notes_on_the_results": {"notes": ["Through its 2 Se and 2 S, Si shares an edge with 1 Si. That count leaves out Cs.", "The relaxed crystal is itself among the listed phases, one from OQMD.", "No moments survive from a start with parallel spins.", "The band gap is indirect, from Γ to the zone-boundary point k = (1, 0, −0.5). The least direct gap lies at the zone-boundary point k = (1, 0, −0.5). Here k is in the reciprocal axes of the conventional cell."]}, "run_times": {"relaxation_and_ground_state": ["The learned potential PET-MAD, first guess at the structure, which DFT may not use (12 atoms): 10 s on 4 vCPUs (Intel Xeon).", "r²SCAN+rVV10 single point (12 atoms, 24 k-points, spin-polarised): 10 s on 4 vCPUs (Intel Xeon 6975P-C).", "r²SCAN+rVV10 relaxation (12 atoms, 24 k-points, 7 steps): 13 s on 4 vCPUs (AMD EPYC 9R45).", "r²SCAN+rVV10 relaxation (12 atoms, 100 k-points, 2 steps): 3 s on one H100 GPU.", "r²SCAN+rVV10 single point with band energies (12 atoms, 30 k-points, bands at 73 k-points): 8 s on 16 vCPUs (AMD EPYC).", "r²SCAN+rVV10 single point with band energies (12 atoms, 30 k-points, bands at 47 k-points): 28 s on 4 vCPUs (Intel Xeon).", "Together these used 6.2 vCPU-minutes and 3 s of an H100."]}}